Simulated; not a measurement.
{"formula": "SrBPO5", "space_group": "P3_121", "property": "shifts of the vibrations at Γ with pressure", "method": {"name": "harmonic modes at Γ, from force constants by perturbation theory in r²SCAN, in cells with 2% less and more volume, with the shape and atoms relaxed", "program": "The DFT code, with our own scripts for the modes and their slopes", "known_error": "In our tests on 14 insulators without moments, half of 62 measured slopes, all under 10 cm⁻¹ per GPa, were met within 0.4, and nine in ten within 1.1."}, "notes": ["A Grüneisen parameter is −d ln ν/d ln V, and a slope is that times the frequency over the bulk modulus, both at zero pressure and 0 K.", "Under 50 cm⁻¹ neither a Grüneisen parameter nor a slope counts as a value, since a small error in the forces can change them much.", "In our tests, two codes' Grüneisen parameters differed by up to 0.15 for lines above 170 cm⁻¹, and mostly by up to 0.4 for those from 90 to 150, and none under 90 was compared. For a line near 90 cm⁻¹ that pressure softens fast, they were −5.9 and −4.4.", "Polar modes are taken at their transverse frequencies.", "The remaining notes are on the crystal's structure and ground state.", "The gap in r²SCAN is typically 20 to 30% too narrow, by our tests."], "structure": {"cell": {"a": 6.864, "c": 6.823}, "sites": [["Sr", "3a", 0.3936, 0, "1/3"], ["B", "3a", 0.9013, 0, "1/3"], ["P", "3b", 0.4047, 0, "5/6"], ["O", "3b", 0.9557, 0, "5/6"], ["O", "6c", 0.1381, 0.5869, 0.3119], ["O", "6c", 0.1498, 0.3373, 0.0387]], "relaxed_in": "r²SCAN", "starting_structure": "a measured one from the Crystallography Open Database"}, "values": {"highest_mode_slope_cm-1_per_GPa": 5.0, "highest_mode_gruneisen_parameter": 0.4, "least_gruneisen_parameter_of_modes_from_50_cm-1": -0.5, "modes": [{"frequency_cm-1": 33, "symmetry": "A2", "allowed_in": "infrared", "gruneisen_parameter": null, "slope_cm-1_per_GPa": null, "kinetic_energy_and_motion": "O 92%"}, {"frequency_cm-1": 86, "symmetry": "E", "allowed_in": "Raman and infrared", "gruneisen_parameter": -0.5, "slope_cm-1_per_GPa": -0.5, "kinetic_energy_and_motion": "O 65%, Sr 30%"}, {"frequency_cm-1": 105, "symmetry": "A1", "allowed_in": "Raman", "gruneisen_parameter": 3.0, "slope_cm-1_per_GPa": 3.2, "kinetic_energy_and_motion": "Sr 99%"}, {"frequency_cm-1": 105, "symmetry": "A2", "allowed_in": "infrared", "gruneisen_parameter": 1.9, "slope_cm-1_per_GPa": 2.1, "kinetic_energy_and_motion": "O 46%, Sr 43%"}, {"frequency_cm-1": 106, "symmetry": "E", "allowed_in": "Raman and infrared", "gruneisen_parameter": 1.5, "slope_cm-1_per_GPa": 1.6, "kinetic_energy_and_motion": "Sr 91%"}, {"frequency_cm-1": 126, "symmetry": "E", "allowed_in": "Raman and infrared", "gruneisen_parameter": 3.4, "slope_cm-1_per_GPa": 4.3, "kinetic_energy_and_motion": "Sr 65%, O 30%"}, {"frequency_cm-1": 128, "symmetry": "A2", "allowed_in": "infrared", "gruneisen_parameter": 0.3, "slope_cm-1_per_GPa": 0.4, "kinetic_energy_and_motion": "O 66%, P 21%"}, {"frequency_cm-1": 146, "symmetry": "A2", "allowed_in": "infrared", "gruneisen_parameter": 2.7, "slope_cm-1_per_GPa": 4.0, "kinetic_energy_and_motion": "Sr 47%, O 42%"}, {"frequency_cm-1": 158, "symmetry": "E", "allowed_in": "Raman and infrared", "gruneisen_parameter": 0.8, "slope_cm-1_per_GPa": 1.3, "kinetic_energy_and_motion": "O 60%, Sr 31%"}, {"frequency_cm-1": 189, "symmetry": "E", "allowed_in": "Raman and infrared", "gruneisen_parameter": 2.84, "slope_cm-1_per_GPa": 5.5, "kinetic_energy_and_motion": "O 50%, Sr 34%"}, {"frequency_cm-1": 190, "symmetry": "A2", "allowed_in": "infrared", "gruneisen_parameter": 3.69, "slope_cm-1_per_GPa": 7.2, "kinetic_energy_and_motion": "Sr 52%, O 40%"}, {"frequency_cm-1": 230, "symmetry": "A1", "allowed_in": "Raman", "gruneisen_parameter": 0.97, "slope_cm-1_per_GPa": 2.3, "kinetic_energy_and_motion": "O 98%"}, {"frequency_cm-1": 232, "symmetry": "E", "allowed_in": "Raman and infrared", "gruneisen_parameter": 1.09, "slope_cm-1_per_GPa": 2.6, "kinetic_energy_and_motion": "O 75%, P 19%"}, {"frequency_cm-1": 270, "symmetry": "A1", "allowed_in": "Raman", "gruneisen_parameter": 0.94, "slope_cm-1_per_GPa": 2.6, "kinetic_energy_and_motion": "O 81%, P 17%"}, {"frequency_cm-1": 272, "symmetry": "E", "allowed_in": "Raman and infrared", "gruneisen_parameter": 1.13, "slope_cm-1_per_GPa": 3.1, "kinetic_energy_and_motion": "O 76%, P 22%"}, {"frequency_cm-1": 280, "symmetry": "E", "allowed_in": "Raman and infrared", "gruneisen_parameter": 0.71, "slope_cm-1_per_GPa": 2.0, "kinetic_energy_and_motion": "O 93%"}, {"frequency_cm-1": 347, "symmetry": "A2", "allowed_in": "infrared", "gruneisen_parameter": 0.59, "slope_cm-1_per_GPa": 2.1, "kinetic_energy_and_motion": "O 86%"}, {"frequency_cm-1": 364, "symmetry": "A1", "allowed_in": "Raman", "gruneisen_parameter": 0.46, "slope_cm-1_per_GPa": 1.7, "kinetic_energy_and_motion": "O 88%"}, {"frequency_cm-1": 375, "symmetry": "E", "allowed_in": "Raman and infrared", "gruneisen_parameter": 0.47, "slope_cm-1_per_GPa": 1.8, "kinetic_energy_and_motion": "O 88%"}, {"frequency_cm-1": 401, "symmetry": "E", "allowed_in": "Raman and infrared", "gruneisen_parameter": 0.72, "slope_cm-1_per_GPa": 2.9, "kinetic_energy_and_motion": "O 90%"}, {"frequency_cm-1": 419, "symmetry": "A1", "allowed_in": "Raman", "gruneisen_parameter": 0.62, "slope_cm-1_per_GPa": 2.7, "kinetic_energy_and_motion": "O 94%"}, {"frequency_cm-1": 466, "symmetry": "E", "allowed_in": "Raman and infrared", "gruneisen_parameter": 0.52, "slope_cm-1_per_GPa": 2.5, "kinetic_energy_and_motion": "O 88%"}, {"frequency_cm-1": 514, "symmetry": "A2", "allowed_in": "infrared", "gruneisen_parameter": 0.27, "slope_cm-1_per_GPa": 1.4, "kinetic_energy_and_motion": "O 68%, P 17%"}, {"frequency_cm-1": 515, "symmetry": "E", "allowed_in": "Raman and infrared", "gruneisen_parameter": 0.18, "slope_cm-1_per_GPa": 1.0, "kinetic_energy_and_motion": "O 78%, P 20%"}, {"frequency_cm-1": 526, "symmetry": "A1", "allowed_in": "Raman", "gruneisen_parameter": 0.13, "slope_cm-1_per_GPa": 0.7, "kinetic_energy_and_motion": "O 61%, P 39%"}, {"frequency_cm-1": 547, "symmetry": "E", "allowed_in": "Raman and infrared", "gruneisen_parameter": 0.35, "slope_cm-1_per_GPa": 2.0, "kinetic_energy_and_motion": "O 66%, P 19%"}, {"frequency_cm-1": 547, "symmetry": "A2", "allowed_in": "infrared", "gruneisen_parameter": 0.29, "slope_cm-1_per_GPa": 1.6, "kinetic_energy_and_motion": "O 62%, B 26%"}, {"frequency_cm-1": 577, "symmetry": "E", "allowed_in": "Raman and infrared", "gruneisen_parameter": 0.44, "slope_cm-1_per_GPa": 2.6, "kinetic_energy_and_motion": "O 65%, P 25%"}, {"frequency_cm-1": 614, "symmetry": "A2", "allowed_in": "infrared", "gruneisen_parameter": 0.27, "slope_cm-1_per_GPa": 1.7, "kinetic_energy_and_motion": "O 72%"}, {"frequency_cm-1": 649, "symmetry": "E", "allowed_in": "Raman and infrared", "gruneisen_parameter": 0.42, "slope_cm-1_per_GPa": 2.8, "kinetic_energy_and_motion": "O 88%"}, {"frequency_cm-1": 671, "symmetry": "A1", "allowed_in": "Raman", "gruneisen_parameter": 0.31, "slope_cm-1_per_GPa": 2.1, "kinetic_energy_and_motion": "O 99%"}, {"frequency_cm-1": 753, "symmetry": "E", "allowed_in": "Raman and infrared", "gruneisen_parameter": 0.35, "slope_cm-1_per_GPa": 2.7, "kinetic_energy_and_motion": "O 59%, B 33%"}, {"frequency_cm-1": 815, "symmetry": "A2", "allowed_in": "infrared", "gruneisen_parameter": 0.77, "slope_cm-1_per_GPa": 6.4, "kinetic_energy_and_motion": "O 52%, B 47%; stretches B–O"}, {"frequency_cm-1": 867, "symmetry": "E", "allowed_in": "Raman and infrared", "gruneisen_parameter": 0.53, "slope_cm-1_per_GPa": 4.7, "kinetic_energy_and_motion": "B 63%, O 36%; stretches B–O"}, {"frequency_cm-1": 885, "symmetry": "A2", "allowed_in": "infrared", "gruneisen_parameter": 0.52, "slope_cm-1_per_GPa": 4.7, "kinetic_energy_and_motion": "P 41%, O 35%, B 24%; stretches P–O"}, {"frequency_cm-1": 900, "symmetry": "E", "allowed_in": "Raman and infrared", "gruneisen_parameter": 0.64, "slope_cm-1_per_GPa": 5.9, "kinetic_energy_and_motion": "O 77%, P 22%; stretches P–O"}, {"frequency_cm-1": 955, "symmetry": "E", "allowed_in": "Raman and infrared", "gruneisen_parameter": 0.74, "slope_cm-1_per_GPa": 7.2, "kinetic_energy_and_motion": "O 64%, B 27%; stretches B–O and P–O"}, {"frequency_cm-1": 959, "symmetry": "A1", "allowed_in": "Raman", "gruneisen_parameter": 0.47, "slope_cm-1_per_GPa": 4.6, "kinetic_energy_and_motion": "O 51%, B 49%"}, {"frequency_cm-1": 1012, "symmetry": "A2", "allowed_in": "infrared", "gruneisen_parameter": 0.51, "slope_cm-1_per_GPa": 5.3, "kinetic_energy_and_motion": "B 52%, O 47%; stretches B–O"}, {"frequency_cm-1": 1037, "symmetry": "E", "allowed_in": "Raman and infrared", "gruneisen_parameter": 0.45, "slope_cm-1_per_GPa": 4.8, "kinetic_energy_and_motion": "O 49%, B 40%"}, {"frequency_cm-1": 1048, "symmetry": "A1", "allowed_in": "Raman", "gruneisen_parameter": 0.59, "slope_cm-1_per_GPa": 6.3, "kinetic_energy_and_motion": "O 62%, B 36%; stretches B–O"}, {"frequency_cm-1": 1101, "symmetry": "A1", "allowed_in": "Raman", "gruneisen_parameter": 0.39, "slope_cm-1_per_GPa": 4.3, "kinetic_energy_and_motion": "O 65%, P 33%; stretches P–O"}, {"frequency_cm-1": 1107, "symmetry": "E", "allowed_in": "Raman and infrared", "gruneisen_parameter": 0.39, "slope_cm-1_per_GPa": 4.4, "kinetic_energy_and_motion": "O 54%, B 26%, P 20%; stretches P–O"}, {"frequency_cm-1": 1176, "symmetry": "E", "allowed_in": "Raman and infrared", "gruneisen_parameter": 0.37, "slope_cm-1_per_GPa": 4.5, "kinetic_energy_and_motion": "O 53%, B 24%, P 23%; stretches P–O and B–O"}, {"frequency_cm-1": 1198, "symmetry": "A2", "allowed_in": "infrared", "gruneisen_parameter": 0.38, "slope_cm-1_per_GPa": 4.7, "kinetic_energy_and_motion": "O 55%, P 45%; stretches P–O"}, {"frequency_cm-1": 1211, "symmetry": "E", "allowed_in": "Raman and infrared", "gruneisen_parameter": 0.4, "slope_cm-1_per_GPa": 5.0, "kinetic_energy_and_motion": "O 52%, P 29%, B 19%; stretches P–O"}], "bulk_modulus_GPa": 98, "percent_change_of_axes_for_1_percent_of_volume": {"a": 0.36, "c": 0.28}}, "ground_state": {"method": "r²SCAN", "program": "dft", "energy_above_hull_meV_per_atom": 0, "magnetic_order": "none"}, "notes_on_the_results": {"notes": ["A separate calculation of its harmonic spectrum, by frozen waves, found no imaginary mode at its own wavevectors."]}, "run_times": {"this_property": ["r²SCAN relaxation in a fixed cell, 5 runs (24 atoms, 144 k-points): from 8 s (1 step) to 22 s (6 steps) on 16 vCPUs (AMD EPYC), summing to 72 s.", "r²SCAN DFPT Γ-point phonons with their ground state, 3 runs (24 atoms, 48 k-points): 38 to 46 s each on 16 vCPUs (AMD EPYC), summing to 2.1 min.", "Together these used 53 vCPU-minutes."]}}